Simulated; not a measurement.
{"material": "Cu(111) on SiC(110) (zinc blende structure)", "family": "metal films on covalent crystals", "design": {"metal": "Cu(111)", "substrate": "SiC(110)"}, "interface": "Cu(111) on SiC(110) (zinc blende structure)", "metal_structure": "fcc", "model": "A clean film on a clean face, at 0 K. It is strained to a common cell with at least six of its atoms to a layer, and never to a smaller one or a multiple of that, even where the two lattices match, so it usually meets the face at many different sites. The work of adhesion is the work to part them, or twice the metal's surface energy if that is less. The contact angle follows from it by the Young–Dupré equation.", "method": "r²SCAN+rVV10 with PAW at 450 eV, in the DFT code. The learned potential PET-MAD searched for the face's reconstruction and the film's placing, and DFT relaxed the lowest that it found, with the ceramic's lower half held and the film's outer layers rigid. There is no dipole correction. Each material's crystal and surface energy, and an insulator's band edges, were calculated once beforehand, and aren't among this design's timed runs.", "check_against_measurements": {"summary": "This method failed its check. The work of adhesion was compared with published wetting, mostly read at second hand. Nearly all is of liquid drops, whose works were divided by 0.78, the median ratio of the liquids' measured tensions to the calculated surface energies. On 27 pairs, changes were 0.65 J/m² off, where 0.45 was allowed and predicting none gives 0.61, and the values were 0.7 J/m² too high on average, perhaps because the measured faces were oxidised. Changes of metal on one crystal were 0.44 off, against 0.70, and changes of crystal 0.92, against 0.36. The angle was not scored, and the height and the barrier are unchecked. Only six of the listed crystals were compared, and no film of Sb, Bi or a compound.", "properties": {}}, "warnings": ["A barrier below about 1 eV may be no barrier at all, since r²SCAN's Fermi level stops near its own conduction edge, which lies up to 0.8 eV below HSE06's."], "work_of_adhesion_J_per_m2": 2.82, "work_to_part_J_per_m2": 2.82, "work_to_part_before_sides_relax_J_per_m2": 3.68, "work_to_part_by_PET_MAD_J_per_m2": 2.41, "given_back_as_sides_relax_J_per_m2": {"film": 0.3, "ceramic": 0.56}, "contact_angle_degrees": 59, "metal_surface_energy_J_per_m2": 1.85, "ceramic_surface_energy_mean_of_both_faces_J_per_m2": 3.4, "first_layer_above_highest_ceramic_atom_angstrom": 1.86, "first_layer_to_nearest_ceramic_atom": {"Cu–C": {"least_angstrom": 2.05, "mean_angstrom": 2.34, "film_atoms": 10, "film_atoms_near_the_least": 6, "near_means_within_angstrom": 0.35}, "Cu–Si": {"least_angstrom": 2.25, "mean_angstrom": 2.58, "film_atoms": 10, "film_atoms_near_the_least": 5, "near_means_within_angstrom": 0.35}}, "in_the_top_angstrom_of_a_cell_of_the_bare_face": "1 C and 1 Si", "area_angstrom2": 53.6, "film_principal_strains": [-0.0022, -0.0223], "angle_as_laid_between_film_shortest_in_plane_bond_and_face_shortest_repeat_degrees": 0.0, "k_mesh": [6, 2, 1], "electron_barrier_with_HSE06_edges_eV": 0.57, "ceramic_HSE06_gap_on_its_mesh_eV": 2.22, "barrier_range_over_the_middle_atoms_eV": 0.19, "barrier_definition": "The bulk's HSE06 conduction edge, lined up on the electrostatic potential at the slab's middle atoms, less the slab's r²SCAN+rVV10 Fermi level. The range is the span of those atoms' line-ups. That span is between single sites of a thin, relaxed slab, and isn't the mean's error. In 173 test designs the innermost atoms alone moved the mean by at most about 0.25 eV.", "bulk_HSE06_and_r2SCAN_edges_seconds_on_16_CPUs": 9, "structure_relaxed_by_PET_MAD": {"cell_angstrom": [[0.0, 4.352, 0.0], [-12.308, 0.0, 0.0], [0.0, 0.0, 26.851]], "elements": ["C", "C", "C", "C", "Si", "Si", "Si", "Si", "C", "C", "C", "C", "Si", "Si", "Si", "Si", "C", "C", "C", "C", "Si", "Si", "Si", "Si", "C", "C", "C", "C", "Si", "Si", "Si", "Si", "C", "C", "C", "C", "Si", "Si", "Si", "Si", "C", "C", "C", "C", "Si", "Si", "Si", "Si", "Cu", "Cu", "Cu", "Cu", "Cu", "Cu", "Cu", "Cu", "Cu", "Cu", "Cu", "Cu", "Cu", "Cu", "Cu", "Cu", "Cu", "Cu", "Cu", "Cu", "Cu", "Cu", "Cu", "Cu", "Cu", "Cu", "Cu", "Cu", "Cu", "Cu", "Cu", "Cu", "Cu", "Cu", "Cu", "Cu", "Cu", "Cu", "Cu", "Cu"], "positions_angstrom": [[-7.686, 3.303, 5.5], [-4.609, 3.303, 5.5], [-1.532, 3.303, 5.5], [-10.763, 3.303, 5.5], [-9.224, 4.153, 5.724], [-6.147, 4.153, 5.724], [-3.07, 4.153, 5.724], [-12.301, 4.153, 5.724], [-9.228, 1.123, 7.006], [-6.15, 1.123, 7.006], [-3.073, 1.123, 7.006], [-12.304, 1.123, 7.006], [-7.689, 2.186, 6.974], [-4.612, 2.186, 6.974], [-1.535, 2.186, 6.974], [-10.766, 2.186, 6.974], [-7.693, 3.264, 8.569], [-4.616, 3.264, 8.569], [-1.539, 3.264, 8.569], [-10.77, 3.264, 8.569], [-9.231, 0.0, 8.569], [-6.154, 0.0, 8.569], [-3.077, 0.0, 8.569], [0.0, 0.0, 8.569], [-9.231, 1.091, 10.11], [-6.154, 1.092, 10.11], [-3.075, 1.085, 10.107], [-0.002, 1.085, 10.107], [-7.692, 2.181, 10.105], [-4.615, 2.173, 10.096], [-1.538, 2.168, 10.095], [-10.769, 2.172, 10.096], [-7.693, 3.292, 11.648], [-4.61, 3.279, 11.631], [-1.537, 3.254, 11.647], [-10.775, 3.275, 11.632], [-9.238, 0.006, 11.672], [-6.147, 0.009, 11.673], [-3.069, -0.012, 11.656], [-12.313, -0.015, 11.654], [-9.246, 1.109, 13.196], [-6.141, 1.115, 13.194], [-3.076, 1.055, 13.189], [-12.306, 1.045, 13.189], [-7.695, 2.138, 13.112], [-4.583, 2.144, 13.107], [-1.533, 2.105, 13.129], [-10.802, 2.14, 13.109], [-6.41, 4.39, 14.934], [-5.237, 2.187, 15.305], [-8.884, 4.372, 14.92], [-7.645, 2.279, 15.386], [-11.352, 4.21, 14.752], [-10.054, 2.167, 15.282], [-13.798, 4.174, 14.873], [-12.533, 2.042, 15.153], [-16.25, 4.22, 14.767], [-15.082, 2.046, 15.162], [-6.412, 1.474, 17.3], [-5.186, 3.694, 17.165], [-8.888, 1.473, 17.295], [-7.65, 3.728, 17.221], [-11.35, 1.458, 17.251], [-10.114, 3.687, 17.15], [-13.802, 1.442, 17.216], [-12.568, 3.643, 17.093], [-16.255, 1.458, 17.258], [-15.038, 3.646, 17.094], [-6.418, 2.91, 19.295], [-5.187, 0.734, 19.295], [-8.88, 2.91, 19.295], [-7.649, 0.734, 19.295], [-11.341, 2.91, 19.295], [-10.111, 0.734, 19.295], [-13.803, 2.91, 19.295], [-12.572, 0.734, 19.295], [-16.265, 2.91, 19.295], [-15.034, 0.734, 19.295], [-6.418, 4.36, 21.351], [-5.187, 2.185, 21.351], [-8.88, 4.36, 21.351], [-7.649, 2.185, 21.351], [-11.341, 4.36, 21.351], [-10.111, 2.185, 21.351], [-13.803, 4.36, 21.351], [-12.572, 2.185, 21.351], [-16.265, 4.36, 21.351], [-15.034, 2.185, 21.351]]}, "structure_relaxed_by_DFT": {"cell_angstrom": [[0.0, 4.352, 0.0], [-12.308, 0.0, 0.0], [0.0, 0.0, 26.851]], "elements": ["C", "C", "C", "C", "Si", "Si", "Si", "Si", "C", "C", "C", "C", "Si", "Si", "Si", "Si", "C", "C", "C", "C", "Si", "Si", "Si", "Si", "C", "C", "C", "C", "Si", "Si", "Si", "Si", "C", "C", "C", "C", "Si", "Si", "Si", "Si", "C", "C", "C", "C", "Si", "Si", "Si", "Si", "Cu", "Cu", "Cu", "Cu", "Cu", "Cu", "Cu", "Cu", "Cu", "Cu", "Cu", "Cu", "Cu", "Cu", "Cu", "Cu", "Cu", "Cu", "Cu", "Cu", "Cu", "Cu", "Cu", "Cu", "Cu", "Cu", "Cu", "Cu", "Cu", "Cu", "Cu", "Cu", "Cu", "Cu", "Cu", "Cu", "Cu", "Cu", "Cu", "Cu"], "positions_angstrom": [[-7.686, 3.303, 5.5], [-4.609, 3.303, 5.5], [-1.532, 3.303, 5.5], [-10.763, 3.303, 5.5], [-9.224, 4.153, 5.724], [-6.147, 4.153, 5.724], [-3.07, 4.153, 5.724], [-12.301, 4.153, 5.724], [-9.228, 1.123, 7.006], [-6.15, 1.123, 7.006], [-3.073, 1.123, 7.006], [-12.304, 1.123, 7.006], [-7.689, 2.186, 6.974], [-4.612, 2.186, 6.974], [-1.535, 2.186, 6.974], [-10.766, 2.186, 6.974], [-7.693, 3.264, 8.569], [-4.616, 3.264, 8.569], [-1.539, 3.264, 8.569], [-10.77, 3.264, 8.569], [-9.231, 0.0, 8.569], [-6.154, 0.0, 8.569], [-3.077, 0.0, 8.569], [0.0, 0.0, 8.569], [-9.232, 1.099, 10.104], [-6.154, 1.099, 10.104], [-3.075, 1.093, 10.103], [-0.002, 1.093, 10.103], [-7.693, 2.187, 10.103], [-4.616, 2.18, 10.096], [-1.539, 2.175, 10.093], [-10.769, 2.179, 10.095], [-7.694, 3.302, 11.631], [-4.609, 3.288, 11.623], [-1.538, 3.265, 11.634], [-10.776, 3.284, 11.623], [-9.239, 0.012, 11.664], [-6.148, 0.013, 11.666], [-3.07, -0.006, 11.65], [-12.314, -0.009, 11.648], [-9.243, 1.131, 13.162], [-6.145, 1.136, 13.162], [-3.076, 1.07, 13.164], [-12.307, 1.061, 13.165], [-7.696, 2.172, 13.115], [-4.584, 2.159, 13.106], [-1.534, 2.117, 13.11], [-10.803, 2.154, 13.104], [-6.415, 4.372, 14.863], [-5.232, 2.172, 15.28], [-8.886, 4.349, 14.845], [-7.646, 2.258, 15.366], [-11.356, 4.218, 14.784], [-10.061, 2.146, 15.255], [-13.803, 4.169, 14.873], [-12.536, 2.036, 15.12], [-16.254, 4.23, 14.778], [-15.082, 2.043, 15.13], [-6.413, 1.475, 17.259], [-5.19, 3.696, 17.122], [-8.888, 1.472, 17.256], [-7.65, 3.73, 17.166], [-11.351, 1.451, 17.208], [-10.11, 3.687, 17.11], [-13.803, 1.444, 17.17], [-12.57, 3.642, 17.093], [-16.256, 1.453, 17.217], [-15.038, 3.644, 17.093], [-6.418, 2.92, 19.24], [-5.188, 0.744, 19.24], [-8.88, 2.92, 19.24], [-7.649, 0.744, 19.24], [-11.342, 2.92, 19.24], [-10.111, 0.744, 19.24], [-13.803, 2.92, 19.24], [-12.572, 0.744, 19.24], [-16.265, 2.92, 19.24], [-15.034, 0.744, 19.24], [-6.418, 4.371, 21.296], [-5.188, 2.195, 21.296], [-8.88, 4.371, 21.296], [-7.649, 2.195, 21.296], [-11.342, 4.371, 21.296], [-10.111, 2.195, 21.296], [-13.803, 4.371, 21.296], [-12.572, 2.195, 21.296], [-16.265, 4.371, 21.296], [-15.034, 2.195, 21.296]]}, "run_times": ["search of a film's placings with PET-MAD (88 atoms): 47 s on 16 vCPUs (AMD EPYC).", "r²SCAN+rVV10 relaxation of a slab, 5 runs (40 to 88 atoms): 54 to 236 s each on 16 vCPUs (AMD EPYC, Intel Xeon).", "r²SCAN+rVV10 levels of a slab (88 atoms): 113 s on 16 vCPUs (Intel Xeon)."]}